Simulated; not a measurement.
{"formula": "BiN2F3", "space_group": "P2_1/m", "property": "Seebeck coefficient against doping and temperature", "of": {"carriers": "electrons"}, "method": {"name": "Boltzmann equation at a constant relaxation time, on r²SCAN's bands with spin–orbit coupling and without rVV10", "program": "The DFT code and BoltzTraP2 26.3.1", "known_error": "In our only tests with gaps over 1 eV in r²SCAN, on three oxides and TiCoSb, whose gaps reach 2.2 eV, it fell short of all 14 measured coefficients, typically by a third."}, "notes": ["BoltzTraP2 interpolated the bands from 335 k-points that symmetry leaves distinct, and misses further points near the edges by about 1 meV.", "Each mass is that of one parabolic band with as many electrons and the same conductivity or Seebeck coefficient.", "While one sign of carrier conducts, the coefficient depends on how the relaxation time changes with energy, and not on its length. The second set of values has scattering in proportion to the density of states, which in doped crystals missed measurements by more, nearly always falling short, and sometimes had the wrong sign.", "The highest power factor is sought among the dopings of 10¹⁷ to 10²¹ per cm³ that give the coefficient the carriers' own sign, and leave the Fermi level within 0.5 eV of the gap.", "Doping only moves the Fermi level in the static crystal's bands, which is crude at 10²¹ per cm³. Phonon drag and polarons are left out, and whether the crystal can be so doped or so heated isn't calculated.", "The remaining notes are on the crystal's structure and ground state.", "Without spin–orbit coupling, the gap in r²SCAN+rVV10 of a compound of Pb, Bi or Po can be far wider than the real one, as it is in PbTe and Bi₂Te₃.", "With spin–orbit coupling a gap in r²SCAN+rVV10 is usually too narrow, so it needn't be nearer the real one than the gap without."], "caution": "Some of these results are doubtful; see the notes after them.", "values": {"net_doping_per_cm3": [1e+18, 1e+19, 1e+20, 1e+21], "seebeck_coefficient_microvolt_per_K": {"300 K": [-685, -487, -291, -109], "600 K": [-747, -549, -351, -152], "900 K": [-774, -576, -377, -177]}, "seebeck_coefficient_with_scattering_by_density_of_states_microvolt_per_K": {"300 K": [-642, -445, -251, -91], "600 K": [-735, -537, -341, -158], "900 K": [-784, -585, -388, -197]}, "seebeck_coefficient_by_axis_microvolt_per_K": {"best conducting": {"300 K": [-690, -492, -296, -115], "600 K": [-753, -555, -356, -158], "900 K": [-780, -582, -383, -182]}, "second": {"300 K": [-662, -464, -267, -73], "600 K": [-708, -509, -310, -105], "900 K": [-727, -529, -330, -123]}, "third": {"300 K": [-657, -459, -261, -81], "600 K": [-716, -518, -320, -122], "900 K": [-742, -544, -345, -143]}}, "conductivity_over_relaxation_time_1e18_per_ohm_m_s": {"300 K": [0.017, 0.17, 1.7, 16], "600 K": [0.015, 0.15, 1.5, 14], "900 K": [0.013, 0.13, 1.3, 12]}, "conductivity_over_relaxation_time_by_axis_1e18_per_ohm_m_s": {"best conducting": {"300 K": [0.042, 0.42, 4.2, 41], "600 K": [0.039, 0.39, 3.8, 37], "900 K": [0.035, 0.35, 3.5, 33]}, "second": {"300 K": [0.0067, 0.067, 0.66, 5.0], "600 K": [0.0046, 0.046, 0.45, 3.5], "900 K": [0.0033, 0.033, 0.32, 2.6]}, "third": {"300 K": [0.0021, 0.02, 0.2, 1.4], "600 K": [0.0014, 0.014, 0.14, 1.1], "900 K": [0.0011, 0.011, 0.11, 0.9]}}, "fermi_level_above_the_conduction_band_bottom_eV": {"300 K": [-0.15, -0.08, -0.02, 0.07], "600 K": [-0.34, -0.22, -0.1, 0.04], "900 K": [-0.55, -0.37, -0.19, 0.01]}, "conductivity_mass_in_electron_masses": {"300 K": [1.7, 1.7, 1.7, 1.8], "600 K": [1.9, 1.9, 1.9, 2.0], "900 K": [2.1, 2.1, 2.1, 2.3]}, "seebeck_mass_in_electron_masses": {"300 K": [4.4, 4.4, 4.4, 4.0], "600 K": [3.6, 3.6, 3.5, 3.1], "900 K": [2.9, 2.9, 2.9, 2.6]}, "highest_power_factor_over_relaxation_time_1e10_W_per_m_K2_s": {"300 K": 21, "600 K": 33, "900 K": 39}, "doping_at_that_power_factor_per_cm3": {"300 K": 5e+20, "600 K": 7e+20, "900 K": 9e+20}, "seebeck_coefficient_at_that_power_factor_microvolt_per_K": {"300 K": -158, "600 K": -182, "900 K": -187}, "gap_of_these_bands_eV": 4.74}, "structure": {"cell": {"a": 4.421, "b": 7.145, "c": 6.659, "beta": 86.03}, "sites": [["Bi", "2e", -0.0869, 0.25, 0.0629], ["N", "2e", 0.257, 0.25, 0.4631], ["N", "2e", 0.4801, 0.25, 0.5246], ["F", "2e", 0.399, 0.25, -0.0042], ["F", "4f", -0.0654, 0.0556, 0.8206]], "relaxed_in": "r²SCAN+rVV10", "starting_structure": "a calculated one from the Alexandria database"}, "ground_state": {"method": "r²SCAN+rVV10", "program": "dft", "energy_above_hull_meV_per_atom": 102, "magnetic_order": "none"}, "notes_on_the_results": {"notes": ["The bands have a gap of 4.74 eV, against a gap of 5.35 eV without spin–orbit coupling.", "Within 0.3 eV of their bottom, the conduction bands have minima at a point near k = (0.37, 0.05, 0) (2 valleys). Here k is in the reciprocal axes of the conventional cell. Valleys with a barrier of under 15 meV between them count as one.", "The values without an axis are for grains of all orientations side by side. In so low a symmetry the axes are the conductivity's principal ones, which are found anew at each doping and temperature. It can conduct under 5% as well along the third as it does at best, so the coefficient there is of little use.", "The remaining notes are on the crystal's structure and ground state.", "The crystal's relaxation moved far from the starting structure."]}, "run_times": {"this_property": ["r²SCAN single point, 2 runs (12 atoms): 8 s (48 k-points) and 14 s (200 k-points) on 4 vCPUs (AMD EPYC).", "r²SCAN single point with band energies (12 atoms, 48 k-points, bands at 120 k-points): 10 s on 16 vCPUs (AMD EPYC).", "r²SCAN single point with band energies, 2 runs (12 atoms, 48 k-points): 9 s (bands at 27 k-points) and 9 s (bands at 15 k-points) on 4 vCPUs (AMD EPYC).", "r²SCAN+SOC single point with band energies, 3 runs (12 atoms, 48 k-points): from 15 s (bands at 41 k-points) to 36 s (bands at 269 k-points) on 16 vCPUs (Intel Xeon), summing to 70 s.", "BoltzTraP2, band interpolation and Boltzmann transport (12 atoms, 6 bands, 335 irreducible k-points): 6 s on 4 vCPUs (AMD EPYC).", "BoltzTraP2, band interpolation and search for valleys (12 atoms, 6 bands, 335 irreducible k-points): 4 s on 4 vCPUs (AMD EPYC).", "Together these used 25 vCPU-minutes."]}}